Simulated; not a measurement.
{"material": "amorphous SiO₂/largely crystalline HfO₂ with an oxide layer of 75% U and 25% Yb", "family": "dipole layers between amorphous silica and largely crystalline hafnia", "design": {"dopant": "U", "codopant": "Yb", "share": 25}, "added_cations_1e14_per_cm2": {"U": 5.44, "Yb": 1.81}, "method": "Learned potentials made this structure. NEP89 quenched the two films, and PET-MAD relaxed them, and then, with every mass set to 25 u, melted the middle of the stack at 5000 K, held it at 3200 K for 4.5 ps, cooled it to 1400 K in 9 ps and then to 100 K, and relaxed it. r²SCAN in VASP at 420 eV (PAW, Γ point, dipole correction) then relaxed it for up to 12 steps, towards 0.12 eV/Å. Atoms tagged 0 stayed where the potentials put them, and those tagged 2 moved as one body. A threshold shift is the vacuum step of a blank, which is the same stack with a layer of HfO₂, less this stack's. The learned potential is poor for open 4f shells, so it melted Lu in place of Yb, and only the DFT relaxation tells the two apart. There Yb is trivalent, with its 4f electrons held in the core, so their levels are left out of the gap. Our DFT code has no PAW file of Eu, Gd or Yb with 4f in the core, so VASP calculated these cells. The undoped ones are our DFT code's.", "check_against_measurements": "This method missed its check: for six elements, differences between mean shifts were 0.32 V off, where 0.25 was allowed and predicting no change gives 0.44. That supports a large change's direction, and not its size. The other quantities are unchecked. No measured shift was compared for U. No measured shift was compared for Yb.", "limits": "There is no silicon channel, gate metal or fixed charge, and the layer was put at the interface by hand. The potentials have no explicit long-range electrostatics. PET-MAD's energies favour large dipoles more than r²SCAN's do, so it probably exaggerates differences between layers. The slab's free faces can set its gap. The melt's height is fixed by an assumed volume for each oxide, which the added thickness mostly repeats.", "note": "This is one small glass. Its step scatters from glass to glass by 0.6 to 1.2 V, depending on the layer, so only the mean of many is a prediction. A state's shares are of its weight inside VASP's PAW spheres, and another division would give other shares.", "zero_of_the_shifts": "The blank only adds HfO₂ to HfO₂, which should shift nothing, yet its vacuum step lies 0.26 ± 0.05 V from that of the stack with no layer, for an unknown cause. So the zero of these shifts is unsure by about that much, and those from the blank were mostly more negative than the measured ones. This layer's mean shift is negative from the blank and positive from the stack with no layer, so the calculation doesn't show which way it moves a threshold.", "threshold_shift_of_all_cells_V": {"mean": -0.079, "standard_error": 0.065, "cells": 127, "mean_from_the_stack_with_no_layer": 0.186}, "r2SCAN": {"vacuum_step_hafnia_less_silica_eV": -1.64, "slab_gap_eV": 1.442, "highest_filled_state_shares": {"Si": 0.0, "O": 0.83, "Hf": 0.08, "U": 0.07, "Yb": 0.02}, "lowest_empty_state_shares": {"Si": 0.0, "O": 0.03, "Hf": 0.01, "U": 0.96, "Yb": 0.0}, "threshold_shift_V": -0.272, "largest_force_left_eV_per_angstrom": 0.346, "dopants": {"U": {"effective_coordination_number": 5.04, "oxygen_bond_angstrom": 2.052, "share_of_its_oxygens_on_Si": 0.1, "share_of_its_oxygens_on_Hf": 0.8}, "Yb": {"effective_coordination_number": 6.65, "oxygen_bond_angstrom": 2.264, "share_of_its_oxygens_on_Si": 0.0, "share_of_its_oxygens_on_Hf": 0.86}}, "Si_O_Si_bridges": 44, "oxygens_on_one_Si": 8, "O_O_bonds": 0}, "structure_from_the_learned_potentials": {"cell_angstrom": [10.5, 10.5, 30.0], "elements": "Si Si O O O O Si Si O Si Si Si O O Si O O O O O Si Si Si O Si Si O O Si Si O Si O O O O O Si Si O O O O O O O O O O O Si O Si O O O Si O O O Si O O O O O O O O Si Si O O O O O O O O Hf Hf O Hf Hf O O Hf O O Hf Hf O O O Hf O O O O O O O Hf O O Hf Hf Hf Hf O O Hf Hf O O O Hf Hf O O O O O O Hf O O Hf Hf O O O O Hf O O Hf O O O Hf O Hf O O O O O U O O O O U Yb O O O O U O Yb O U O U O O O O U O O", "tags": "01010001011101111101010101100000111011110001101110110101101000011001101012222211222222211221121212121111111222211221222111212212121221111122111111111111111111111111111111111", "positions_angstrom": [[0.085, 1.847, 6.198], [1.184, 8.345, 9.285], [5.733, 1.923, 8.861], [1.39, 2.463, 10.903], [9.48, 2.924, 5.567], [9.494, 8.159, 6.138], [8.336, 3.964, 6.194], [2.337, 10.049, 11.728], [6.788, 7.422, 5.908], [2.788, 5.293, 12.03], [6.767, 1.228, 9.882], [2.971, 2.471, 11.146], [6.843, 3.628, 5.619], [9.135, 0.716, 16.489], [5.134, 6.844, 10.711], [1.413, 5.086, 11.19], [6.132, 5.587, 10.571], [6.721, 9.807, 12.958], [8.656, 5.58, 6.09], [2.797, 1.383, 18.888], [0.212, 9.227, 6.489], [0.447, 3.771, 11.088], [4.4, 2.756, 8.466], [4.236, 0.914, 14.099], [8.275, 7.118, 6.57], [8.796, 7.395, 9.757], [1.775, 9.429, 10.332], [4.267, 8.167, 5.127], [3.259, 9.254, 5.877], [3.869, 7.798, 8.245], [1.657, 8.867, 5.766], [5.261, 3.991, 5.88], [7.308, 5.805, 13.033], [8.626, 6.017, 10.573], [0.255, 9.161, 16.631], [4.216, 2.88, 5.255], [3.145, 8.81, 12.391], [3.179, 7.826, 13.703], [7.471, 5.371, 11.485], [3.68, 3.128, 9.844], [1.594, 2.156, 5.649], [10.28, 0.24, 6.002], [2.362, 7.375, 8.673], [4.875, 7.826, 9.461], [1.174, 10.459, 12.77], [8.092, 7.309, 8.19], [8.3, 1.621, 9.386], [1.856, 0.463, 16.084], [6.364, 1.786, 11.356], [3.715, 9.208, 7.448], [7.291, 2.581, 12.366], [8.192, 8.526, 10.761], [5.203, 6.975, 5.806], [7.834, 3.806, 11.479], [8.313, 3.641, 7.774], [3.291, 0.897, 11.43], [6.825, 9.167, 11.467], [0.012, 2.103, 7.8], [10.42, 7.488, 9.782], [4.516, 6.73, 7.246], [3.172, 1.799, 5.926], [5.078, 5.465, 5.18], [3.427, 1.845, 7.537], [10.346, 3.689, 12.566], [9.991, 3.694, 9.796], [3.462, 0.288, 5.37], [4.916, 3.97, 7.493], [0.306, 1.957, 18.14], [6.483, 10.163, 10.177], [9.313, 2.744, 8.668], [9.638, 2.848, 13.743], [0.502, 9.185, 8.108], [3.238, 2.607, 21.178], [4.376, 4.316, 23.06], [1.899, 2.56, 24.818], [4.708, 6.066, 24.872], [9.958, 2.558, 24.873], [1.899, 6.063, 24.819], [7.128, 3.712, 16.718], [1.969, 4.22, 20.642], [3.265, 9.562, 23.345], [7.148, 9.564, 24.817], [5.853, 7.812, 24.447], [0.602, 4.308, 24.448], [4.376, 0.814, 23.061], [1.848, 7.813, 22.859], [0.601, 7.809, 24.446], [0.132, 1.875, 14.554], [6.84, 7.302, 19.274], [0.604, 0.809, 24.448], [8.516, 9.561, 23.345], [0.977, 4.085, 16.775], [8.424, 2.522, 21.248], [9.628, 0.81, 23.06], [10.313, 10.398, 18.287], [7.098, 7.809, 22.86], [6.205, 1.266, 15.524], [1.899, 9.561, 24.818], [0.349, 4.636, 19.481], [7.15, 6.064, 24.819], [4.27, 9.549, 16.395], [2.895, 9.602, 21.235], [7.136, 4.831, 14.795], [0.334, 7.561, 20.21], [10.259, 6.556, 15.955], [8.799, 7.672, 19.935], [7.171, 0.842, 20.623], [3.264, 6.065, 23.345], [5.851, 0.812, 24.447], [4.707, 9.562, 24.872], [7.146, 2.561, 24.817], [5.606, 9.7, 14.766], [7.22, 5.284, 17.897], [9.959, 6.059, 24.87], [1.848, 4.312, 22.862], [7.252, 6.346, 16.131], [8.515, 2.559, 23.346], [8.515, 6.06, 23.345], [4.705, 2.565, 24.873], [0.739, 2.603, 21.005], [5.991, 2.494, 20.838], [8.861, 3.899, 14.659], [9.626, 4.308, 23.061], [8.303, 6.083, 21.21], [3.265, 2.564, 23.345], [7.098, 0.811, 22.861], [5.624, 6.054, 21.327], [5.85, 4.313, 24.448], [1.938, 0.86, 20.698], [7.096, 4.313, 22.862], [5.754, 4.617, 19.157], [1.848, 0.814, 22.86], [9.626, 7.811, 23.058], [0.455, 5.841, 17.547], [6.042, 1.026, 18.67], [8.85, 9.044, 18.384], [2.504, 8.943, 16.769], [6.377, 3.157, 13.57], [4.377, 7.814, 23.058], [9.958, 9.559, 24.872], [9.779, 2.852, 19.679], [2.772, 6.065, 21.124], [6.963, 4.314, 20.794], [0.168, 0.168, 20.237], [2.564, 2.971, 15.113], [8.561, 1.825, 13.016], [2.034, 7.095, 17.864], [3.743, 6.129, 11.054], [2.232, 7.862, 20.017], [8.241, 4.098, 19.232], [8.167, 9.349, 21.094], [4.971, 4.506, 15.066], [1.799, 9.523, 18.67], [2.17, 2.573, 17.211], [4.58, 2.718, 19.239], [3.315, 3.675, 12.31], [4.083, 7.894, 19.537], [2.1, 8.436, 14.798], [2.844, 3.993, 18.84], [0.402, 10.3, 14.746], [8.512, 1.149, 19.025], [8.768, 7.991, 16.348], [5.824, 7.897, 11.689], [4.471, 2.726, 14.617], [9.467, 9.194, 14.342], [5.784, 7.89, 20.95], [5.672, 9.795, 20.815], [4.158, 2.518, 16.974], [4.668, 7.974, 14.285], [2.736, 6.257, 13.344], [7.319, 1.015, 17.1], [9.045, 6.406, 18.243], [7.065, 9.447, 16.108]]}, "structure_after_r2SCAN": {"cell_angstrom": [10.5, 10.5, 30.0], "elements": "Si Si O O O O Si Si O Si Si Si O O Si O O O O O Si Si Si O Si Si O O Si Si O Si O O O O O Si Si O O O O O O O O O O O Si O Si O O O Si O O O Si O O O O O O O O Si Si O O O O O O O O Hf Hf O Hf Hf O O Hf O O Hf Hf O O O Hf O O O O O O O Hf O O Hf Hf Hf Hf O O Hf Hf O O O Hf Hf O O O O O O Hf O O Hf Hf O O O O Hf O O Hf O O O Hf O Hf O O O O O U O O O O U Yb O O O O U O Yb O U O U O O O O U O O", "tags": "01010001011101111101010101100000111011110001101110110101101000011001101012222211222222211221121212121111111222211221222111212212121221111122111111111111111111111111111111111", "positions_angstrom": [[0.085, 1.847, 6.198], [1.19, 8.34, 9.267], [5.733, 1.923, 8.861], [1.378, 2.472, 10.994], [9.48, 2.924, 5.567], [9.494, 8.159, 6.138], [8.336, 3.964, 6.194], [2.367, 10.024, 11.678], [6.788, 7.422, 5.908], [2.841, 5.286, 12.023], [6.779, 1.185, 9.83], [2.97, 2.464, 11.146], [6.843, 3.628, 5.619], [9.226, 0.665, 16.305], [5.183, 6.84, 10.662], [1.482, 5.091, 11.159], [6.171, 5.59, 10.413], [6.747, 9.804, 12.909], [8.656, 5.58, 6.09], [2.818, 1.393, 18.732], [0.212, 9.227, 6.489], [0.467, 3.815, 11.068], [4.4, 2.756, 8.466], [4.263, 0.813, 14.008], [8.275, 7.118, 6.57], [8.83, 7.389, 9.73], [1.782, 9.438, 10.295], [4.267, 8.167, 5.127], [3.259, 9.254, 5.877], [3.869, 7.798, 8.245], [1.657, 8.867, 5.766], [5.261, 3.991, 5.88], [7.293, 5.724, 12.907], [8.671, 5.996, 10.529], [0.282, 9.082, 16.483], [4.216, 2.88, 5.255], [3.19, 8.784, 12.316], [3.233, 7.831, 13.646], [7.479, 5.32, 11.345], [3.658, 3.118, 9.839], [1.594, 2.156, 5.649], [10.28, 0.24, 6.002], [2.362, 7.375, 8.673], [4.857, 7.866, 9.472], [1.181, 10.364, 12.737], [8.092, 7.309, 8.19], [8.313, 1.604, 9.374], [1.772, 0.453, 16.157], [6.376, 1.688, 11.331], [3.715, 9.208, 7.448], [7.332, 2.535, 12.257], [8.261, 8.52, 10.758], [5.203, 6.975, 5.806], [7.799, 3.749, 11.321], [8.313, 3.641, 7.774], [3.284, 0.887, 11.412], [6.876, 9.148, 11.42], [0.012, 2.103, 7.8], [10.451, 7.464, 9.773], [4.516, 6.73, 7.246], [3.172, 1.799, 5.926], [5.078, 5.465, 5.18], [3.427, 1.845, 7.537], [10.314, 3.822, 12.53], [10.024, 3.697, 9.777], [3.462, 0.288, 5.37], [4.916, 3.97, 7.493], [0.295, 2.071, 17.887], [6.523, 10.11, 10.104], [9.313, 2.744, 8.668], [9.676, 2.872, 13.658], [0.502, 9.185, 8.108], [3.301, 2.616, 20.996], [4.436, 4.343, 22.885], [1.959, 2.587, 24.643], [4.768, 6.092, 24.697], [10.018, 2.585, 24.698], [1.96, 6.09, 24.644], [7.221, 3.516, 16.669], [2.041, 4.245, 20.468], [3.325, 9.589, 23.17], [7.208, 9.591, 24.642], [5.913, 7.838, 24.272], [0.662, 4.334, 24.272], [4.436, 0.84, 22.886], [1.908, 7.84, 22.684], [0.661, 7.836, 24.271], [0.196, 1.878, 14.416], [6.896, 7.38, 19.114], [0.664, 0.835, 24.273], [8.576, 9.588, 23.17], [1.155, 4.216, 16.578], [8.482, 2.492, 21.09], [9.688, 0.837, 22.885], [10.389, 10.466, 18.048], [7.158, 7.836, 22.684], [6.251, 1.28, 15.351], [1.959, 9.588, 24.643], [0.444, 4.608, 19.292], [7.21, 6.091, 24.644], [4.296, 9.582, 16.316], [2.906, 9.651, 21.068], [7.142, 4.798, 14.644], [0.379, 7.561, 20.087], [10.295, 6.549, 15.834], [8.877, 7.707, 19.775], [7.203, 0.839, 20.459], [3.325, 6.092, 23.17], [5.911, 0.838, 24.272], [4.767, 9.588, 24.697], [7.206, 2.588, 24.642], [5.62, 9.72, 14.685], [7.331, 5.169, 17.766], [10.019, 6.086, 24.695], [1.908, 4.339, 22.687], [7.306, 6.241, 16.021], [8.575, 2.586, 23.171], [8.576, 6.086, 23.17], [4.765, 2.592, 24.698], [0.826, 2.679, 20.898], [6.057, 2.507, 20.669], [8.856, 3.851, 14.616], [9.686, 4.334, 22.886], [8.322, 6.135, 21.041], [3.326, 2.591, 23.17], [7.158, 0.838, 22.686], [5.67, 6.042, 21.164], [5.91, 4.34, 24.273], [1.986, 0.931, 20.549], [7.156, 4.34, 22.687], [5.856, 4.615, 18.992], [1.908, 0.841, 22.685], [9.687, 7.837, 22.883], [0.513, 5.882, 17.425], [6.086, 0.969, 18.531], [8.987, 9.069, 18.261], [2.542, 8.979, 16.683], [6.426, 3.119, 13.47], [4.437, 7.84, 22.883], [10.018, 9.586, 24.697], [9.872, 2.798, 19.568], [2.826, 6.094, 20.961], [7.031, 4.312, 20.646], [0.156, 0.484, 19.974], [2.607, 2.839, 14.972], [8.639, 1.833, 12.893], [2.095, 7.137, 17.77], [3.827, 6.101, 11.073], [2.284, 7.896, 19.914], [8.35, 4.089, 19.138], [8.241, 9.386, 20.919], [5.039, 4.45, 14.99], [1.773, 9.534, 18.602], [2.186, 2.613, 17.062], [4.673, 2.692, 19.054], [3.366, 3.663, 12.311], [4.142, 7.939, 19.415], [2.16, 8.486, 14.728], [2.956, 3.987, 18.683], [0.36, 10.295, 14.657], [8.518, 1.185, 18.797], [8.796, 7.963, 16.254], [5.911, 7.854, 11.652], [4.533, 2.654, 14.526], [9.419, 9.153, 14.278], [5.878, 7.883, 20.796], [5.725, 9.798, 20.754], [4.225, 2.496, 16.797], [4.725, 7.988, 14.222], [2.776, 6.26, 13.334], [7.371, 1.093, 16.947], [9.09, 6.418, 18.111], [7.091, 9.557, 16.096]]}, "run_times": ["melt and quench of 2 cells with the learned potential PET-MAD, 64 runs (173 atoms): 2,969 to 5,810 s each on 4 vCPUs (AMD EPYC, Intel Xeon).", "r²SCAN relaxation in VASP, 127 runs (173 atoms): 1,730 to 6,597 s each on 16 vCPUs (AMD EPYC, Intel Xeon).", "HSE06 single point in VASP, 4 runs (173 atoms): 1,782 to 3,195 s each on 16 vCPUs (AMD EPYC, Intel Xeon).", "r²SCAN relaxation in VASP, with no result as it passed its time limit: 24,004 s on 16 vCPUs (Intel Xeon)."]}